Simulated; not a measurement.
{"formula": "Mg5InGa", "space_group": "P4/mmm", "property": "optical response and colour of a metal", "method": {"name": "r²SCAN", "program": "dft", "known_error": "In our tests on 21 metals, its reflectance near 633 nm missed the measured one by 4 percentage points in the median, but by 19 to 28 in copper, TiN and AuAl₂, and in an earlier test by 38 in VN."}, "notes": ["The spectrum is that of independent particles, without local fields or spin–orbit coupling. The free electrons' damping isn't calculated, but taken as 0.1 eV. The transitions between bands are smeared by 0.1 eV, and their lifetimes, which would smooth peaks and dips, are left out.", "A reflectance is a flat surface's at normal incidence, and the colour is that of its mirror reflection in daylight. They and ε are means over polarisations. The film is free-standing and has that mean ε, and the sunlight is AM1.5G. The sphere is far smaller than the wavelength, and a value for a range is a mean over photon energy. The dip is the lowest clear local minimum from 390 to 750 nm, and its place is only rough.", "The lowest plasmon is taken as the first energy at which ε₁ rises through zero with an ε₂ under 2, or under 5 if that zero is sharp. The strongest peak of energy loss can lie far higher. Over 8 eV ε₁ often grazes zero, so the plasmon can be many eV wide, and another zero could have counted. Its energy hasn't been tested against measurement."], "structure": {"cell": {"a": 4.542, "c": 7.613}, "sites": [["Mg", "1a", 0, 0, 0], ["Mg", "4i", 0, 0.5, 0.2921], ["In", "1c", 0.5, 0.5, 0], ["Ga", "1d", 0.5, 0.5, 0.5]], "relaxed_in": "r²SCAN", "starting_structure": "a calculated one from the Alexandria database"}, "values": {"unscreened_plasma_energy_of_free_electrons_eV": 6.28, "least_unscreened_plasma_energy_over_polarisations_eV": 6.18, "polarisation_of_plasmon_and_onset": "none, as they are those of the mean ε", "lowest_plasmon_eV": 11.61, "interband_onset_eV": null, "reflectance_percent": {"450 nm": 76, "550 nm": 72, "633 nm": 78, "650 nm": 77}, "permittivity_at_633_nm": {"ε1": -25, "ε2": 24}, "dip_in_reflectance": {"wavelength_nm": 540, "reflectance_percent": 72}, "interband_ε2": {"0.5 eV": 98, "0.75 eV": 51, "1 eV": 25, "1.25 eV": 27, "1.5 eV": 37, "2 eV": 21, "3 eV": 9.9, "5 eV": 1.5}, "plasmonic_quality_−ε1/ε2_at_633_nm": 1.0, "colour_CIELAB": {"L*": 89, "a*": 3, "b*": -2, "C*": 4}, "sunlight_absorbed_by_an_opaque_piece_percent": 25, "daylight_through_a_10_nm_film_percent": 18, "width_of_hyperbolic_range_eV": 0.0, "absorption_of_a_small_sphere_in_water_um2_per_um3": {"400 to 700 nm": 9.3, "700 to 1350 nm": 3.6}, "mean_interband_ε2_from_800_to_2500_nm": 42}, "ground_state": {"method": "r²SCAN", "program": "dft", "energy_above_hull_meV_per_atom": 49, "magnetic_order": "none"}, "notes_on_the_results": {"notes": ["The free electrons' plasma energy is 6.28 eV (6.2 across c and 6.5 along c). With the transitions between bands, the lowest plasmon lies at 11.61 eV, where the mean ε₁ rises through zero and ε₂, with the free electrons' part, is 0.09.", "Up to 8 eV, the mean ε₂ of the transitions between bands has a local peak of 41 at 1.6 eV. It is already over 1 at 0.3 eV, the lowest energy that is looked at, so no onset is given. A clear window, in which it stays under 1 just above the plasmon, is looked for only where the plasmon lies under 5 eV.", "At 633 nm, depending on the polarisation, it reflects 75% across c and 83% along c, a contrast of 8 points.", "The absorption of a small sphere of it in water has no strong, clear peak between 0.5 and 5 eV, but rises to 158 μm² per μm³ by 5 eV. The sphere's plasmon needs ε₁ near −3.5 and a small ε₂."]}, "run_times": {"this_property": ["r²SCAN single point with independent-particle optics (7 atoms, 384 k-points, 192-point k-mesh for the optics, 86 bands, k·p interpolation between the k-points): 75 s on 4 vCPUs (Intel Xeon)."]}}